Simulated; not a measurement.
{"formula": "Mo2Ni3Pt4", "space_group": "C2/m", "property": "Bader charges", "method": {"name": "r²SCAN, with Bader's analysis of the density", "program": "our DFT code", "known_error": "In our tests on over 100 crystals, our DFT code's and VASP's mean charges of an element differed by 0.01 e in the median, and by about 0.3 e at most, in perchlorates, where our DFT code's match a calculation with all the electrons."}, "notes": ["Sites are numbered by element in the order of the structure's list, and are given only where an element's atoms differ by 0.05 e or more.", "A Bader charge is not an oxidation state: in a salt it's usually smaller, and in an alloy it also counts how the atoms share the space.", "Our own script averages the atoms' charges, and gives any maximum of the density on a bond between two like atoms of a non-metal or metalloid to those atoms.", "Electrons between the atoms, as in an electride, count as an atom's unless the density has a maximum there.", "The values leave out spin–orbit coupling."], "structure": {"cell": {"a": 8.618, "b": 3.786, "c": 7.99, "beta": 109.41}, "sites": [["Mo", "4i", 0.3258, 0, 0.765], ["Ni", "2a", 0, 0, 0], ["Ni", "4i", 0.3272, 0, 0.445], ["Pt", "4i", 0.0103, 0, 0.3358], ["Pt", "4i", 0.3361, 0, 0.1102]], "relaxed_in": "r²SCAN", "starting_structure": "a calculated one from the Alexandria database"}, "values": {"mean_charges_e": {"Mo": 1.12, "Ni": 0.08, "Pt": -0.62}, "charges_of_unlike_sites_e": {"Ni1": 0.15, "Ni2": 0.05}, "mean_basin_volumes_Å3": {"Mo": 12.4, "Ni": 10.6, "Pt": 16.6}}, "ground_state": {"method": "r²SCAN", "program": "our DFT code", "energy_above_hull_meV_per_atom": 14, "magnetic_order": "none"}, "run_times": {"this_property": ["Our DFT code, r²SCAN single point with Bader charges (9 atoms, 675 k-points): 20 s on 16 vCPUs (AMD EPYC)."]}}